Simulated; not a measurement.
{"formula": "PdB2O4", "space_group": "I-42d", "property": "Seebeck coefficient against doping and temperature", "of": {"carriers": "holes"}, "method": {"name": "Boltzmann equation at a constant relaxation time, on r²SCAN's bands with spin–orbit coupling", "program": "The DFT code and BoltzTraP2 26.3.1", "known_error": "In our only tests with gaps over 1 eV in r²SCAN, on three oxides and TiCoSb, whose gaps reach 2.2 eV, it fell short of all 14 measured coefficients, typically by a third. Our checks add no k-points between the lines that a note describes, so a value can occasionally be off by several times what they show, above all where many bands cross near an edge, as in a supercell."}, "notes": ["Each mass is that of one parabolic band with as many holes and the same conductivity or Seebeck coefficient. Those are of the holes alone, and count the undoped crystal's own among them.", "The values without an axis are for grains of all orientations side by side.", "While one sign of carrier conducts, the coefficient depends on how the relaxation time changes with energy, and not on its length. The second set of values has scattering in proportion to the density of states, which in doped crystals missed measurements by more, nearly always falling short, and sometimes had the wrong sign.", "Doping only moves the Fermi level in the static crystal's bands, which is crude at 10²¹ per cm³. Phonon drag and polarons are left out, and whether the crystal can be so doped or so heated isn't calculated.", "The remaining notes are on the crystal's structure and ground state.", "In our tests on compounds of Rh, Ir, Pd, Pt or Au with oxygen or a halogen, the gap in r²SCAN was typically 30 to 50% narrower than HSE06's, which may itself be too wide."], "caution": "Some of these results are doubtful; see the notes after them.", "values": {"net_doping_per_cm3": [1e+18, 1e+19, 1e+20, 1e+21], "seebeck_coefficient_microvolt_per_K": {"300 K": [692, 493, 296, 104], "600 K": [750, 551, 353, 155], "900 K": [124, 577, 392, 195]}, "seebeck_coefficient_with_scattering_by_density_of_states_microvolt_per_K": {"300 K": [654, 455, 260, 87], "600 K": [724, 527, 329, 132], "900 K": [-444, 504, 366, 168]}, "seebeck_coefficient_by_axis_microvolt_per_K": {"a": {"300 K": [689, 491, 294, 102], "600 K": [747, 549, 350, 152], "900 K": [-53, 566, 388, 191]}, "c": {"300 K": [696, 498, 300, 108], "600 K": [754, 555, 357, 159], "900 K": [594, 593, 398, 201]}}, "conductivity_over_relaxation_time_1e18_per_ohm_m_s": {"300 K": [0.0056, 0.056, 0.54, 4.4], "600 K": [0.0035, 0.035, 0.34, 2.9], "900 K": [0.0042, 0.023, 0.22, 2.0]}, "conductivity_over_relaxation_time_by_axis_1e18_per_ohm_m_s": {"a": {"300 K": [0.0052, 0.052, 0.51, 4.0], "600 K": [0.0032, 0.032, 0.31, 2.6], "900 K": [0.0046, 0.021, 0.2, 1.8]}, "c": {"300 K": [0.0064, 0.064, 0.62, 5.2], "600 K": [0.0041, 0.041, 0.4, 3.4], "900 K": [0.0034, 0.027, 0.27, 2.4]}}, "undoped_seebeck_coefficient_microvolt_per_K": {"600 K": -738, "900 K": -547}, "undoped_seebeck_coefficient_with_scattering_by_density_of_states_microvolt_per_K": {"600 K": -986, "900 K": -665}, "undoped_seebeck_coefficient_by_axis_microvolt_per_K": {"a": {"600 K": -853, "900 K": -620}, "c": {"600 K": -19, "900 K": -28}}, "undoped_conductivity_over_relaxation_time_1e18_per_ohm_m_s": {"600 K": 7.9e-05, "900 K": 0.006}, "undoped_conductivity_over_relaxation_time_by_axis_1e18_per_ohm_m_s": {"a": {"600 K": 0.0001, "900 K": 0.0078}, "c": {"600 K": 3.3e-05, "900 K": 0.0022}}, "undoped_carriers_of_each_sign_per_cm3": {"600 K": 3700000000000000.0, "900 K": 3.6e+17}, "fermi_level_below_the_valence_band_top_eV": {"300 K": [-0.15, -0.09, -0.03, 0.05], "600 K": [-0.36, -0.24, -0.12, 0.01], "900 K": [-0.59, -0.42, -0.24, -0.05]}, "conductivity_mass_in_electron_masses": {"300 K": [5.0, 5.1, 5.2, 6.4], "600 K": [8.1, 8.1, 8.3, 9.7], "900 K": [12, 12, 13, 14]}, "seebeck_mass_in_electron_masses": {"300 K": [4.6, 4.6, 4.6, 3.8], "600 K": [3.6, 3.6, 3.6, 3.2], "900 K": [3.3, 3.3, 3.3, 3.1]}, "highest_power_factor_over_relaxation_time_1e10_W_per_m_K2_s": {"300 K": 6.5, "600 K": 7.4, "900 K": 7.5}, "doping_at_that_power_factor_per_cm3": {"300 K": 4e+20, "600 K": 6e+20, "900 K": 1e+21}, "seebeck_coefficient_at_that_power_factor_microvolt_per_K": {"300 K": 183, "600 K": 194, "900 K": 195}, "gap_of_these_bands_eV": 1.2}, "structure": {"cell": {"a": 11.685, "c": 5.709}, "sites": [["Pd", "4a", 0, 0, 0], ["Pd", "8d", 0.4196, 0.25, 0.125], ["B", "8d", 0.9992, 0.25, 0.125], ["B", "16e", 0.1483, 0.6846, 0.4465], ["O", "8d", 0.2487, 0.25, 0.125], ["O", "8d", 0.5893, 0.25, 0.125], ["O", "16e", 0.0698, 0.6625, 0.248], ["O", "16e", 0.0736, 0.1872, 0.2913]], "relaxed_in": "r²SCAN", "starting_structure": "a measured one from the Crystallography Open Database"}, "ground_state": {"method": "r²SCAN", "program": "dft", "energy_above_hull_meV_per_atom": 0, "magnetic_order": "none"}, "notes_on_the_results": {"notes": ["The undoped crystal's own electrons and holes change the coefficient by 10 μV/K or more up to 10¹⁹ per cm³ at 900 K, and the second set's often at heavier doping and lower temperature too. Those values hang on the gap, and on giving electrons and holes the same relaxation time. r²SCAN usually makes a gap too narrow. HSE06 gives these bands a gap of 2.92 eV.", "The holes are so heavy that they may hop rather than move in bands, which the calculation assumes.", "The bands have a gap of 1.20 eV, against a gap of 1.22 eV without spin–orbit coupling.", "Within 0.3 eV of their top, the valence bands have maxima at a point near k = (0.01, 0, 0.37) (2 valleys), at the zone-boundary point k = (0.5, 0.5, 0.5) (2 valleys, 0.14 eV lower), at the zone-boundary point k = (0.5, 0, 0.5) (one valley, in one spin–orbit branch, 0.23 eV lower), at the zone-boundary point k = (0.5, 0.5, 0.5) (one valley, in one spin–orbit branch, 0.23 eV lower) and further off at other points. Here k is in the reciprocal axes of the conventional cell. Valleys with a barrier of under 15 meV between them count as one. Where the coupling parts the spins, a valley that is named for a point may lie beside it. Where two bands cross, the interpolation can make the crossing look like a valley.", "The sums count the calculated bands' states within 1.2 eV of the band edges, with BoltzTraP2's limit on the Fermi function's argument (fd._FD_XMAX) set to 60. For the second set, our script finds the mean squared velocity at each energy in bins of 0.005 meV, on up to eight randomly shifted k-meshes.", "BoltzTraP2 interpolated the bands from 232 k-points that symmetry leaves distinct, and misses further points near the edges by about 1 meV. The crystal's lattice planes lie up to 8.3 Å apart, so each k-point near a band edge was put on a line of 16 across the zone, at right angles to those planes. As a check, the sums were repeated with lines of half as many, with other random shifts. That changes the given tables of Seebeck coefficients and conductivities by 4% or less, with a coefficient's size taken as at least 86 μV/K and at most 500.", "The undoped values hang on the gap, and the coefficient above all on the assumption that electrons and holes have the same relaxation time. At 600 K they hold only for a perfect crystal, since a real one's defects can outnumber so few carriers. At 300 K so few carriers cross the gap that they aren't given.", "The highest power factor is sought among the dopings of 10¹⁷ to 10²¹ per cm³ that give the coefficient the carriers' own sign, and leave the Fermi level within 0.5 eV of the gap. At 900 K it is still rising at one of those limits."]}, "run_times": {"this_property": ["r²SCAN+SOC single point with band energies, 2 runs (42 atoms, 24 k-points): 57 s (bands at 26 k-points) and 99 s (bands at 55 k-points) on 16 vCPUs (AMD EPYC).", "r²SCAN+SOC single point with band energies, 2 runs (42 atoms, 24 k-points): 3.6 min (bands at 95 k-points) and 4.2 min (bands at 94 k-points) on 16 vCPUs (Intel Xeon).", "BoltzTraP2, band interpolation and Boltzmann transport, 2 runs (42 atoms, 54 bands): 34 s (104 irreducible k-points) and 44 s (232 irreducible k-points) on 4 vCPUs (AMD EPYC).", "BoltzTraP2, band interpolation and search for valleys (42 atoms, 54 bands, 49 irreducible k-points): 2 s on 4 vCPUs (AMD EPYC).", "Together these used 2.9 vCPU-hours."]}}